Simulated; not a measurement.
{"formula": "Li2CeP2", "space_group": "P-3m1", "property": "band gap under pressure", "method": {"name": "r²SCAN, from cells of slightly less and more volume with the shape and atoms relaxed, at 0 K", "program": "dft", "known_error": "In our tests of r²SCAN on nine mostly stiff crystals without moments, the gap's dE/d ln V was on average 1.0 eV from the measured one and its dE/dP 7 meV per GPa, though a soft crystal's error per GPa can be many times that."}, "notes": ["The remaining notes are on the crystal's structure and ground state.", "r²SCAN leaves the 4f electron of trivalent Ce at the Fermi level, which can make an insulator a metal. A partly filled 4f shell has several states in r²SCAN, and a calculation can end in one that is up to 0.1 eV per atom above the lowest."], "caution": "Some of these results are doubtful; see the notes after them.", "structure": {"cell": {"a": 4.152, "c": 6.656}, "sites": [["Li", "2d", "1/3", "2/3", 0.3787], ["Ce", "1a", 0, 0, 0], ["P", "2d", "1/3", "2/3", 0.7687]], "relaxed_in": "r²SCAN", "starting_structure": "a calculated one from the Materials Project"}, "values": {"gap_slope_with_pressure_meV_per_GPa": 17.0, "gap_slope_with_log_volume_eV": -0.98, "least_direct_gap_slope_with_log_volume_eV": -1.12, "hydrostatic_bulk_modulus_GPa": 57.4}, "ground_state": {"method": "r²SCAN", "program": "dft", "energy_above_hull_meV_per_atom": 10, "band_gap_eV": 0.92, "magnetic_order": "none"}, "notes_on_the_results": {"notes": ["With 2% less and more volume (steps of 0.02 in ln V), and the shape and atoms relaxed, the pressure changes by +1.20 and −1.10 GPa, which is a bulk modulus of 57.4 GPa. Each 1% of volume changes a by 0.30% and c by 0.40%.", "The r²SCAN gap changes by +20 meV when squeezed and by −19 meV when stretched, so dE/d ln V is −0.98 eV and dE/dP is 17.0 meV per GPa.", "The least direct gap changes by +23 meV when squeezed and by −22 meV when stretched, so its dE/d ln V is −1.12 eV and its dE/dP is 19.5 meV per GPa.", "A slope of under 1 eV in the volume is within the method's error, so even its sign is unsure.", "The remaining notes are on the crystal's structure and ground state.", "At its size, the gap in r²SCAN is typically 20 to 40% too narrow, by our tests, and can be under half the real one.", "Its Ce comes out tetravalent, with no moment, which is doubtful in a compound without N, O, F or Cl: in our tests Ce was trivalent in all 30 such compounds that had a gap and a measured structure, though most of their formulas ask for that. So the real crystal, if it exists, may have moments on Ce, and then a narrower gap or none, whatever the method's usual error."]}, "run_times": {"this_property": ["r²SCAN relaxation in a fixed cell, 5 runs (5 atoms, 450 k-points): from 16 s (3 steps) to 23 s (4 steps) on 4 vCPUs (AMD EPYC), summing to 98 s.", "r²SCAN single point with band energies, 3 runs (5 atoms, 288 k-points, bands at 46 k-points): 6 to 9 s each on 4 vCPUs (AMD EPYC), summing to 23 s.", "Together these used 8.1 vCPU-minutes."]}}